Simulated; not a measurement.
{"material": "amorphous SiO₂/largely crystalline HfO₂ with an oxide layer of Zr, at 10.9×10¹⁴ cations/cm²", "family": "thinner and thicker dipole layers between amorphous silica and largely crystalline hafnia", "design": {"dopant": "Zr", "codopant": null, "share": 50, "cations": 12}, "added_cations_1e14_per_cm2": {"Zr": 10.88}, "method": "Learned potentials made this structure. NEP89 quenched the two films, and PET-MAD relaxed them, and then, with every mass set to 25 u, melted the middle of the stack at 5000 K, held it at 3200 K for 4.5 ps, cooled it to 1400 K in 9 ps and then to 100 K, and relaxed it. r²SCAN at 500 eV (PAW, Γ point, dipole correction) then relaxed it for up to 12 steps, towards 0.12 eV/Å. Atoms tagged 0 stayed where the potentials put them, and those tagged 2 moved as one body. The undoped stacks' and crystalline oxides' values were calculated beforehand in the DFT code, with the same PAW files. A threshold shift is the vacuum step of a blank, which is the same stack with a layer of HfO₂, less this stack's. The blank's layer has as many cations as this one. What HSE06 adds to the blank is taken from a blank with eight. No cell was tested for whether bonds still join the silica to the hafnia.", "check_against_measurements": "At this dose the method failed its check. With La, Al and Y, mean shifts from the blank were 0.37 V off, where predicting no shift gives 0.29, though the three came out in the measured order. From the stack with no layer, which wasn't the check's zero, they were 0.20 V off. The measured values were interpolated or scaled from other doses, and the other elements and quantities are unchecked at this one. No measured shift was compared for Zr.", "limits": "There is no silicon channel, gate metal or fixed charge, and the layer was put at the interface by hand. The potentials have no explicit long-range electrostatics. PET-MAD's energies favour large dipoles more than r²SCAN's do, so it probably exaggerates differences between layers. The slab's free faces can set its gap. The melt's height is fixed by an assumed volume for each oxide, which the added thickness mostly repeats.", "note": "This is one small glass. Its step scatters from glass to glass by 0.6 to 1.2 V, depending on the layer, so only the mean of many is a prediction. A state's shares are as the DFT code divides it among the atoms, and another division would give other shares.", "zero_of_the_shifts": "The blank only adds HfO₂ to HfO₂, which should shift nothing, yet its vacuum step lies 0.41 ± 0.05 V from that of the stack with no layer, for an unknown cause. So the zero of these shifts is unsure by about that much, and those from the blank were mostly more negative than the measured ones. This layer's mean shift is negative from the blank and positive from the stack with no layer, so the calculation doesn't show which way it moves a threshold.", "threshold_shift_of_all_cells_V": {"mean": -0.118, "standard_error": 0.066, "cells": 128, "mean_from_the_stack_with_no_layer": 0.292}, "r2SCAN": {"vacuum_step_hafnia_less_silica_eV": -1.87, "slab_gap_eV": 4.096, "highest_filled_state_shares": {"O": 0.94, "Si": 0.0, "Hf": 0.03, "Zr": 0.03}, "lowest_empty_state_shares": {"O": 0.35, "Si": 0.01, "Hf": 0.06, "Zr": 0.58}, "threshold_shift_V": -0.452, "largest_force_left_eV_per_angstrom": 0.097, "dopants": {"Zr": {"effective_coordination_number": 5.68, "oxygen_bond_angstrom": 2.106, "share_of_its_oxygens_on_Si": 0.43, "share_of_its_oxygens_on_Hf": 0.43}}, "Si_O_Si_bridges": 39, "oxygens_on_one_Si": 18, "O_O_bonds": 0}, "structure_from_the_learned_potentials": {"cell_angstrom": [10.5, 10.5, 30.0], "elements": "O O O O O Si Si O Si Si Si Si O O O O O O Si O O O Si O Si Si O Si Si O O O O O O Si O O O O Si O O O O Si Si Si O O O Si Si Si O O O O O O O Si O O O Si O O Si Si O O Hf Hf O Hf Hf O Hf O O O O O Hf O O O O Hf O O Hf Hf Hf Hf Hf O Hf O O Hf Hf O O O O O O O O Hf O O Hf O Hf O O O O O Hf O O Hf O O O O O Hf O O O O Hf O Hf O O O Hf O O Zr O Zr Zr Zr O O O O O O O O O O Zr O Zr O O O O O O Zr O Zr Zr Zr O O O Zr Zr O", "tags": "111000101010110100111100010011000101110011101011010100111101110001110000212121122211121111122121111122212111222222222221211111122122211121121222111111111111111111111111111111111111", "positions_angstrom": [[7.153, 0.734, 9.449], [1.237, 7.778, 9.735], [1.689, 1.243, 14.429], [3.056, 2.138, 5.267], [9.836, 2.84, 7.56], [6.588, 8.017, 8.517], [0.377, 4.964, 12.779], [6.633, 6.939, 7.313], [2.737, 8.216, 9.303], [5.746, 5.693, 6.825], [7.638, 1.78, 15.71], [9.728, 3.36, 6.006], [7.806, 7.75, 12.314], [0.156, 8.678, 12.27], [7.892, 8.933, 8.362], [2.462, 0.369, 10.659], [4.562, 0.267, 6.435], [6.863, 2.815, 7.5], [7.833, 6.74, 10.969], [2.157, 2.658, 11.847], [6.653, 0.653, 15.08], [6.66, 7.296, 9.969], [1.737, 2.535, 6.101], [1.404, 1.349, 7.177], [3.181, 6.99, 6.68], [0.321, 6.436, 9.939], [0.522, 5.616, 8.509], [4.098, 9.515, 7.301], [9.838, 10.037, 11.978], [3.312, 9.789, 12.821], [2.936, 9.624, 8.453], [5.341, 8.984, 8.19], [10.031, 4.957, 6.131], [9.072, 9.969, 10.568], [1.696, 6.51, 6.279], [1.382, 1.506, 11.015], [3.653, 8.514, 10.613], [1.555, 7.681, 14.214], [3.284, 7.019, 8.315], [5.412, 4.876, 8.186], [3.688, 10.01, 11.263], [0.586, 1.846, 9.648], [8.906, 1.026, 16.419], [1.871, 3.975, 6.869], [4.34, 4.347, 13.095], [6.883, 3.196, 5.905], [5.306, 5.273, 14.024], [6.734, 7.989, 13.565], [3.531, 8.483, 6.178], [1.612, 4.682, 13.857], [0.426, 2.668, 5.145], [5.369, 0.263, 14.244], [5.512, 3.273, 8.3], [0.095, 1.511, 8.133], [9.263, 6.849, 10.181], [9.893, 5.915, 13.813], [0.753, 5.648, 11.335], [4.35, 5.462, 15.354], [6.562, 4.777, 5.776], [5.078, 0.31, 10.994], [5.934, 9.407, 13.487], [8.397, 10.264, 9.114], [9.449, 0.382, 8.035], [4.343, 6.039, 6.1], [8.344, 2.953, 5.298], [6.182, 1.432, 10.549], [5.482, 2.702, 9.8], [7.604, 5.229, 11.46], [0.892, 5.282, 6.971], [4.426, 1.811, 6.058], [4.299, 2.592, 7.481], [5.72, 2.302, 5.21], [7.406, 1.845, 24.425], [0.538, 2.964, 20.642], [2.153, 0.701, 24.844], [0.355, 8.16, 20.737], [3.906, 1.852, 24.424], [5.61, 9.456, 21.246], [8.914, 0.078, 19.217], [2.15, 5.955, 24.852], [0.403, 3.105, 22.846], [9.153, 8.394, 24.794], [7.232, 9.441, 19.311], [5.963, 7.95, 17.045], [3.851, 3.03, 20.589], [5.658, 0.701, 24.848], [0.438, 9.621, 19.236], [5.726, 6.955, 21.0], [7.35, 1.399, 19.17], [7.545, 2.766, 20.721], [8.682, 5.542, 17.153], [0.401, 5.63, 23.038], [3.901, 7.105, 24.422], [2.229, 0.245, 19.472], [9.154, 9.762, 23.315], [5.824, 5.442, 19.552], [7.398, 8.086, 20.779], [5.532, 4.342, 21.203], [9.137, 5.499, 19.48], [9.106, 9.524, 21.056], [9.151, 5.953, 24.855], [0.402, 1.848, 24.425], [5.655, 9.766, 23.319], [3.888, 1.467, 19.117], [5.653, 5.957, 24.851], [2.167, 9.479, 21.148], [5.641, 1.816, 20.986], [2.178, 4.277, 21.18], [7.406, 0.38, 23.027], [5.653, 3.143, 24.799], [9.154, 3.14, 24.807], [2.152, 9.768, 23.316], [2.15, 8.396, 24.788], [0.402, 8.356, 22.835], [7.404, 7.102, 24.424], [0.402, 0.383, 23.029], [9.153, 4.512, 23.333], [7.413, 3.102, 22.846], [5.649, 8.397, 24.794], [4.011, 6.342, 19.279], [3.904, 8.357, 22.836], [2.26, 9.965, 17.346], [10.048, 5.101, 15.797], [0.172, 7.006, 18.905], [1.372, 5.109, 16.727], [5.648, 0.278, 19.674], [9.078, 9.04, 17.64], [7.408, 8.352, 22.838], [3.902, 5.629, 23.039], [7.434, 6.779, 19.041], [3.907, 0.383, 23.032], [5.653, 4.517, 23.33], [2.155, 3.142, 24.799], [3.29, 2.706, 16.179], [9.155, 6.944, 20.964], [9.256, 4.217, 21.197], [0.401, 7.104, 24.421], [6.739, 4.53, 14.13], [3.905, 7.928, 20.769], [9.152, 0.696, 24.845], [9.371, 1.697, 20.553], [7.405, 5.629, 23.038], [2.15, 4.515, 23.328], [3.905, 3.105, 22.842], [2.038, 6.994, 20.688], [7.879, 7.558, 16.998], [0.349, 9.663, 15.357], [2.016, 5.792, 18.945], [0.65, 8.619, 17.336], [1.59, 3.007, 17.273], [3.99, 9.291, 19.242], [7.545, 4.242, 19.383], [7.813, 7.886, 14.851], [0.909, 1.689, 18.673], [9.885, 3.703, 12.553], [7.054, 2.062, 11.754], [0.248, 0.894, 12.037], [5.408, 0.328, 17.584], [4.664, 1.548, 13.519], [4.21, 10.439, 15.373], [2.416, 9.649, 14.529], [2.171, 1.716, 20.921], [10.168, 1.166, 14.74], [2.327, 7.284, 17.418], [0.045, 3.098, 15.895], [5.637, 6.808, 13.531], [5.099, 3.692, 18.786], [2.697, 3.87, 18.733], [9.122, 10.19, 13.467], [7.84, 3.635, 12.684], [0.251, 4.328, 19.068], [4.932, 2.351, 17.325], [2.597, 6.412, 15.442], [9.952, 8.115, 14.084], [6.708, 2.786, 16.547], [8.435, 2.43, 14.412], [10.226, 7.215, 16.042], [4.329, 9.126, 17.092], [3.103, 2.857, 13.575], [3.605, 8.157, 15.435]]}, "structure_after_r2SCAN": {"cell_angstrom": [10.5, 10.5, 30.0], "elements": "O O O O O Si Si O Si Si Si Si O O O O O O Si O O O Si O Si Si O Si Si O O O O O O Si O O O O Si O O O O Si Si Si O O O Si Si Si O O O O O O O Si O O O Si O O Si Si O O Hf Hf O Hf Hf O Hf O O O O O Hf O O O O Hf O O Hf Hf Hf Hf Hf O Hf O O Hf Hf O O O O O O O O Hf O O Hf O Hf O O O O O Hf O O Hf O O O O O Hf O O O O Hf O Hf O O O Hf O O Zr O Zr Zr Zr O O O O O O O O O O Zr O Zr O O O O O O Zr O Zr Zr Zr O O O Zr Zr O", "tags": "111000101010110100111100010011000101110011101011010100111101110001110000212121122211121111122121111122212111222222222221211111122122211121121222111111111111111111111111111111111111", "positions_angstrom": [[7.115, 0.722, 9.377], [1.222, 7.827, 9.681], [1.701, 1.233, 14.393], [3.056, 2.138, 5.267], [9.836, 2.84, 7.56], [6.588, 8.017, 8.517], [0.462, 4.951, 12.644], [6.633, 6.939, 7.313], [2.739, 8.221, 9.289], [5.746, 5.693, 6.825], [7.651, 1.672, 15.512], [9.728, 3.36, 6.006], [7.884, 7.704, 12.203], [0.217, 8.693, 12.164], [7.892, 8.933, 8.362], [2.405, 0.35, 10.613], [4.562, 0.267, 6.435], [6.863, 2.815, 7.5], [7.866, 6.694, 10.869], [2.174, 2.643, 11.822], [6.732, 0.518, 14.879], [6.648, 7.272, 9.952], [1.737, 2.535, 6.101], [1.404, 1.349, 7.177], [3.181, 6.99, 6.68], [0.339, 6.474, 9.88], [0.522, 5.616, 8.509], [4.098, 9.515, 7.301], [9.847, 10.026, 11.894], [3.298, 9.854, 12.779], [2.936, 9.624, 8.453], [5.341, 8.984, 8.19], [10.031, 4.957, 6.131], [9.076, 9.994, 10.507], [1.696, 6.51, 6.279], [1.374, 1.515, 11.005], [3.637, 8.504, 10.608], [1.501, 7.694, 14.272], [3.284, 7.019, 8.315], [5.412, 4.876, 8.186], [3.655, 10.018, 11.22], [0.549, 1.859, 9.656], [8.909, 0.986, 16.305], [1.871, 3.975, 6.869], [4.462, 4.292, 12.969], [6.883, 3.196, 5.905], [5.431, 5.227, 13.878], [6.735, 7.957, 13.38], [3.531, 8.483, 6.178], [1.71, 4.748, 13.715], [0.426, 2.668, 5.145], [5.403, 0.201, 14.038], [5.512, 3.273, 8.3], [0.095, 1.511, 8.133], [9.283, 6.87, 10.098], [9.931, 5.9, 13.607], [0.82, 5.661, 11.227], [4.515, 5.413, 15.226], [6.562, 4.777, 5.776], [5.041, 0.31, 10.907], [5.924, 9.352, 13.236], [8.377, 10.277, 9.075], [9.449, 0.382, 8.035], [4.343, 6.039, 6.1], [8.344, 2.953, 5.298], [6.166, 1.414, 10.497], [5.477, 2.712, 9.8], [7.678, 5.165, 11.311], [0.892, 5.282, 6.971], [4.426, 1.811, 6.058], [4.299, 2.592, 7.481], [5.72, 2.302, 5.21], [7.438, 1.784, 24.071], [0.572, 2.882, 20.301], [2.185, 0.641, 24.49], [0.376, 8.106, 20.391], [3.938, 1.791, 24.07], [5.637, 9.385, 20.903], [8.938, 0.048, 18.797], [2.182, 5.894, 24.498], [0.435, 3.044, 22.492], [9.185, 8.334, 24.439], [7.261, 9.392, 18.971], [5.996, 7.807, 16.827], [3.889, 2.983, 20.226], [5.69, 0.64, 24.493], [0.514, 9.55, 18.87], [5.766, 6.9, 20.645], [7.37, 1.348, 18.852], [7.581, 2.697, 20.381], [8.708, 5.416, 16.93], [0.433, 5.569, 22.683], [3.933, 7.044, 24.068], [2.273, 0.173, 19.128], [9.186, 9.702, 22.961], [5.852, 5.387, 19.201], [7.449, 8.035, 20.435], [5.538, 4.298, 20.85], [9.18, 5.41, 19.174], [9.155, 9.47, 20.687], [9.183, 5.892, 24.501], [0.434, 1.787, 24.071], [5.687, 9.705, 22.965], [3.922, 1.399, 18.768], [5.685, 5.896, 24.497], [2.198, 9.429, 20.806], [5.661, 1.769, 20.648], [2.208, 4.23, 20.815], [7.438, 0.319, 22.673], [5.685, 3.082, 24.445], [9.186, 3.079, 24.453], [2.184, 9.708, 22.962], [2.182, 8.335, 24.434], [0.434, 8.295, 22.481], [7.436, 7.041, 24.07], [0.434, 0.322, 22.675], [9.185, 4.451, 22.978], [7.445, 3.042, 22.492], [5.681, 8.337, 24.44], [4.029, 6.26, 18.965], [3.936, 8.296, 22.482], [2.309, 9.836, 16.893], [10.067, 5.055, 15.558], [0.203, 6.914, 18.591], [1.382, 5.075, 16.46], [5.688, 0.219, 19.358], [9.116, 8.961, 17.384], [7.44, 8.291, 22.483], [3.934, 5.568, 22.685], [7.497, 6.709, 18.755], [3.939, 0.322, 22.677], [5.685, 4.456, 22.975], [2.187, 3.082, 24.445], [3.341, 2.753, 15.806], [9.199, 6.881, 20.652], [9.299, 4.142, 20.86], [0.433, 7.043, 24.067], [6.896, 4.542, 13.984], [3.939, 7.853, 20.433], [9.184, 0.636, 24.491], [9.422, 1.645, 20.17], [7.437, 5.568, 22.684], [2.182, 4.455, 22.974], [3.937, 3.044, 22.488], [2.065, 6.945, 20.368], [7.938, 7.454, 16.77], [0.277, 9.66, 15.173], [2.048, 5.701, 18.658], [0.669, 8.499, 17.026], [1.602, 2.95, 16.935], [3.997, 9.231, 18.916], [7.567, 4.178, 19.075], [7.775, 7.873, 14.669], [0.967, 1.595, 18.285], [9.996, 3.661, 12.457], [7.097, 2.002, 11.678], [0.237, 0.898, 12.052], [5.485, 0.249, 17.298], [4.766, 1.544, 13.37], [4.265, 10.42, 15.188], [2.405, 9.633, 14.502], [2.202, 1.646, 20.557], [10.195, 1.114, 14.544], [2.383, 7.202, 17.141], [0.02, 3.064, 15.636], [5.678, 6.744, 13.301], [5.129, 3.629, 18.441], [2.731, 3.774, 18.399], [9.057, 10.112, 13.327], [7.936, 3.585, 12.539], [0.276, 4.221, 18.725], [4.934, 2.267, 17.006], [2.726, 6.346, 15.215], [9.887, 8.089, 13.902], [6.701, 2.717, 16.265], [8.452, 2.318, 14.218], [10.04, 7.177, 15.84], [4.434, 9.021, 16.81], [3.224, 2.833, 13.519], [3.748, 8.079, 15.133]]}, "run_times": ["melt and quench of 2 cells with the learned potential PET-MAD, 64 runs (180 atoms): 3,702 to 5,894 s each on 4 vCPUs (AMD EPYC, Intel Xeon).", "r²SCAN relaxation, 128 runs (180 atoms): 91 to 1,520 s each on 16 vCPUs (AMD EPYC, Intel Xeon).", "HSE06 single point, 4 runs (180 atoms): 464 to 622 s each on 16 vCPUs (AMD EPYC)."]}